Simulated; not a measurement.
{"formula": "MnCo2PtN", "space_group": "P4/mmm", "property": "relaxed structure and formation energy", "method": {"name": "r²SCAN", "program": "our DFT code", "known_error": "On magnetic metals in our tests, it missed measured formation enthalpies by 0.08 eV per atom and volumes by 2% on average. Its competing phases and elements may have used any of our builds. Put on one zero, their energies agreed within 0.13 meV per atom in nine of ten, but about one magnetic run in fifty ended in another state."}, "notes": ["A learned potential took the relaxation's first steps, and DFT finished it. No distortion of lower symmetry was looked for, except any that an order of spins or orbitals brings, so the crystal may be unstable against one.", "The values with spin–orbit coupling rest on a further run, with no atom moved and the spins started along c. All the others leave it out. In our tests on six compounds, our DFT code and VASP differed by 0.01 eV per atom on average in the coupling's effect on the formation energy.", "The hull is built from a list of measured and predicted phases of these elements, in the same method. Most of those were relaxed by a learned potential and then loosely by DFT, which in a few left the potential's cell as it was.", "In our tests the cohesive energies of 22 transition metals missed by 0.4 eV per atom on average, and a compound carries its elements' errors in proportion.", "The states at the Fermi level are averaged over about 0.1 eV.", "Our list of phases has no other structure of this formula, so none was compared.", "r²SCAN can give a metal moments that are too large, or that the real one lacks, and can choose the wrong order."], "values": {"formation_energy_eV_per_atom": -0.282, "energy_above_hull_meV_per_atom": 40, "cohesive_energy_eV_per_atom": 4.91, "band_gap_eV": 0.0, "states_at_fermi_level_per_eV_per_atom": 0.52, "unenhanced_sommerfeld_coefficient_mJ_per_K2_per_mol_of_atoms": 1.22, "density_g_per_cm3": 11.17, "volume_Å3_per_atom": 11.35, "magnetic_order": "ferromagnetic", "kind_of_order_is_decided_in_this_method": true, "net_moment_μB_per_formula_unit": 7.35, "formation_energy_with_spin_orbit_eV_per_atom": -0.27, "band_gap_with_spin_orbit_eV": 0.0, "states_at_fermi_level_with_spin_orbit_per_eV_per_atom": 0.53, "dimensions_of_bonding": 3, "is_polar": false, "nearest_neighbours_Å": {"Co–N": 1.89, "Mn–N": 1.99, "Mn–Pt": 2.67}, "neighbours": {"Mn": "2 N at 1.99 Å (180° apart), 4 Pt at 2.67 Å and 8 Co at 2.74 Å", "Co": "2 N at 1.89 Å (180° apart), 4 Co at 2.67 Å, 4 Mn at 2.74 Å and 4 Pt at 2.74 Å", "Pt": "4 Mn at 2.67 Å and 8 Co at 2.74 Å [cuboctahedron]", "N": "4 Co at 1.89 Å and 2 Mn at 1.99 Å [NCo₄Mn₂ octahedron]"}, "shortest_distances_of_other_pairs_Å": {"Mn–Mn": 3.78, "Pt–Pt": 3.78}, "lowest_mixture_of_other_formulas": [{"formula": "Co3Pt", "space_group": "P6_3/mmc", "share_of_atoms": 0.533, "formation_energy_eV_per_atom": -0.117, "structure_is_from": "the Materials Project"}, {"formula": "MnN", "space_group": "Fm-3m", "share_of_atoms": 0.267, "formation_energy_eV_per_atom": -0.587, "structure_is_from": "the Materials Project"}, {"formula": "MnPt", "space_group": "P4/mmm", "share_of_atoms": 0.133, "formation_energy_eV_per_atom": -0.76, "structure_is_from": "the Materials Project"}, {"formula": "N2", "space_group": "Pa-3", "share_of_atoms": 0.067, "formation_energy_eV_per_atom": -0.016, "structure_is_from": "the Materials Project"}], "energy_above_that_mixture_meV_per_atom": 40}, "structure": {"cell": {"a": 3.777, "c": 3.978}, "sites": [["Mn", "1a", 0, 0, 0], ["Co", "2e", 0, 0.5, 0.5], ["Pt", "1c", 0.5, 0.5, 0], ["N", "1b", 0, 0, 0.5]], "relaxed_in": "r²SCAN", "before_relaxation": {"source": "a calculated one from the Alexandria database", "space_group": "P4/mmm", "cell": {"a": 3.8, "c": 3.952}, "sites": [["Mn", "1a", 0, 0, 0], ["Co", "2e", 0, 0.5, 0.5], ["Pt", "1c", 0.5, 0.5, 0], ["N", "1b", 0, 0, 0.5]]}}, "notes_on_the_results": {"notes": ["The formation energy is relative to antiferromagnetic δ-Mn (lower in r²SCAN than its usual form), ferromagnetic fcc Co (lower in r²SCAN than its usual form), fcc Pt and N₂ molecules."]}, "run_times": {"relaxation_and_ground_state": ["The learned potential PET-OMat, first guess at the structure, which DFT may not use (5 atoms): 11 s on 4 vCPUs (AMD EPYC).", "Our DFT code, r²SCAN single point, 15 runs (spin-polarised): from 6 s (5 atoms, 150 k-points) to 30 s (10 atoms, 810 k-points) on 4 vCPUs (AMD EPYC), summing to 3.8 min.", "Our DFT code, r²SCAN single point, 2 runs (spin-polarised, light settings): 16 s (10 atoms, 432 k-points) and 17 s (20 atoms, 256 k-points) on 16 vCPUs (AMD EPYC).", "Our DFT code, r²SCAN relaxation (5 atoms, 686 k-points, spin-polarised, 6 steps): 19 s on 4 vCPUs (AMD EPYC).", "Our DFT code, r²SCAN relaxation, 4 runs (spin-polarised): from 11 s (5 atoms, 1,458 k-points, 4 steps) to 29 s (10 atoms, 7×7×7 k-mesh, 7 steps) on 16 vCPUs (AMD EPYC), summing to 71 s.", "Our DFT code, r²SCAN single point with band energies (5 atoms, 1,458 k-points, bands at 322 k-points, spin-polarised): 8 s on 16 vCPUs (AMD EPYC).", "Our DFT code, r²SCAN single point with density of states (5 atoms, 384 k-points, 3,072-point k-mesh for the density of states, spin-polarised): 17 s on 4 vCPUs (AMD EPYC).", "Our DFT code, r²SCAN+SOC single point with density of states (5 atoms, 384 k-points, 3,072-point k-mesh for the density of states): 21 s on 16 vCPUs (AMD EPYC).", "Together these used 54 vCPU-minutes."]}}